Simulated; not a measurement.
{"material": "W on ZnS(110)", "family": "semiconductors under one contact", "design": {"semiconductor": "ZnS", "face": "(110)", "contact": "W"}, "name": "W on ZnS(110)", "semiconductor": "ZnS", "semiconductor_face": "(110)", "contact": "W", "contact_structure": "bcc", "contact_space_group": "Im-3m", "spin": "none, so any magnetic order is left out", "terminating_element": null, "segregated_element": null, "method": "Periodic cells of alternating semiconductor and contact, each with two interfaces and its own orientation of the contact, which takes the strain. The learned potential PET-MAD chose each cell's endings and arrangement. Our DFT code then relaxed all but the semiconductor's middle in r²SCAN (PAW, 480 eV). A barrier joins r²SCAN's Fermi level to the bulk's HSE06 band edges through the electrostatic potential in that middle, with spin–orbit coupling in the valence edge. It and the interface energy are means of the cell's two interfaces. The interface energy is against the bulk semiconductor and the strained contact, whose strain energy is the learned potential's, at the chemical potentials given, which are in the middle of any range that is left free, and against the pure element for any added atoms. That with no reservoir has each cell at the potentials that favour it least, of those that the two crystals allow. A relaxation has settled once its forces are under 0.12 eV/Å and the next step promises under 0.03 eV, or once they are under 0.35 eV/Å and two steps have gained under 0.03 eV.", "check_against_measurements": {"summary": "The calculated electron barriers were compared with 84 published values, for cleanly laid metals and a few silicides on 16 semiconductors, and their difference between two semiconductors under one contact was 0.42 eV off (root mean square), or 0.38 eV without two partly finished cases. Diamond, SiC, GaN and ZnO were then set aside, as their barriers had been 0.6 to 1.2 eV off in separate checks of changing the contact, and on the other eleven it was 0.30 eV off, against 0.58 eV for predicting none, with barriers that were 0.16 eV too low on average, and nearly 0.4 eV on ZnS, ZnTe and CdTe. The difference between two contacts on one III–V crystal was worse than predicting none, and so was that between two nitrides or other such compounds on Si or Ge. On Ge, counting a later comparison, six of the seven contacts that were calculated under 0.35 eV measure 0.49 to 0.60. The ordered alloys, InAs, GaSb, AlSb, AlP, BP, BAs, BeTe, CdSe, the polar faces of CdS, compound contacts on any of these but Si and Ge, hole barriers, interface energies and the effect of changing the face are unchecked.", "properties": {"electron barrier": {"bar": "missed, with an error in a change of 0.42 eV, against a bar of 0.40 and 1.50 for predicting no change, once two partly finished cases are counted", "least_change_taken_as_resolved": "0.45 eV"}}, "failed": {"a barrier's change between two contacts on one III–V crystal": "an error in a change of 0.22 eV, against a bar of 0.40 and 0.17 for predicting no change", "a barrier's change between two nitrides or other such compounds on Si or Ge": "an error in a change of 0.36 eV, against a bar of 0.40 and 0.26 for predicting no change"}}, "notes": ["every interface is clean and at 0 K; the search lets the outer 3 to 4 Å of each crystal mix, which for a reactive metal can take up most or all of the contact, as that may be only 11 Å thick", "the search is short and can miss the lowest arrangement, and the barriers have no image lowering or band bending", "the k-mesh is shifted to leave out the zone's centre, so states at a band's very edge aren't sampled; a negative barrier means that the Fermi level lies in the band, and its size is rough", "VASP supplied the band edges' small steps from the k-mesh to the true extrema, and the spin–orbit shift"], "caution": "Some of these results are doubtful; see the notes after them.", "electron_barrier_eV": 1.46, "hole_barrier_eV": 1.9, "hse06_band_gap_eV": 3.36, "interface_energy_J_per_m2": 1.85, "interface_energy_with_no_reservoir_J_per_m2": 2.8, "values_are": "means over the cells", "cells_without_a_result": 0, "barrier_standard_error_eV": 0.18, "barrier_standard_error_is": "from these cells' scatter", "chemical_potentials_against_the_elements_eV": {"Zn": -0.98, "S": -0.98, "W": 0.0}, "cells": [{"contact_face": "(110)", "contact_strains_percent": [-1.8, -1.8], "area_angstrom2": 41.1, "formula": "S29W36Zn22", "electron_barrier_eV": 1.64, "hole_barrier_eV": 1.72, "interface_energy_J_per_m2": 1.72, "k_mesh": [6, 4, 1], "largest_force_eV_per_angstrom": 0.1, "relaxation_settled": true, "thickest_mixed_layer_angstrom": 0.0, "contact_atoms": 36, "contact_atoms_over_3.6_angstrom_from_the_semiconductors": 24, "structure_from_the_learned_potential": {"lattice_angstrom": [[0.0, 5.388, 0.0], [-7.62, 0.0, 0.0], [1.145, -1.814, 40.531]], "species": ["W", "W", "W", "W", "W", "W", "W", "W", "W", "W", "W", "W", "S", "S", "S", "S", "S", "S", "Zn", "Zn", "Zn", "Zn", "S", "S", "S", "S", "Zn", "Zn", "S", "S", "Zn", "Zn", "S", "S", "Zn", "Zn", "S", "S", "Zn", "Zn", "S", "S", "Zn", "Zn", "S", "S", "Zn", "Zn", "S", "S", "Zn", "Zn", "S", "S", "Zn", "Zn", "Zn", "Zn", "S", "S", "S", "S", "S", "W", "W", "W", "W", "W", "W", "W", "W", "W", "W", "W", "W", "W", "W", "W", "W", "W", "W", "W", "W", "W", "W", "W", "W"], "cartesian_positions_angstrom": [[-2.616, 3.188, -16.903], [-5.17, 5.008, -16.906], [-7.678, 1.366, -16.897], [-2.625, 0.491, -16.881], [-5.153, 2.306, -16.873], [-7.704, 4.079, -16.826], [-1.285, 2.076, -14.644], [-4.003, 4.16, -14.638], [-3.84, 1.494, -14.638], [-6.46, 3.196, -14.592], [-1.389, 4.831, -14.578], [-6.377, 0.504, -14.477], [-2.689, 3.077, -12.952], [-4.584, 0.24, -12.796], [-7.449, 4.581, -12.793], [-7.357, 1.911, -12.782], [-1.905, 1.424, -9.662], [-5.718, 1.443, -9.629], [-3.815, 0.366, -9.127], [-0.001, 0.366, -9.114], [-1.907, 2.688, -7.717], [-5.716, 2.693, -7.688], [-3.811, 4.047, -7.616], [-0.002, 4.045, -7.609], [-5.715, 1.363, -5.732], [-1.906, 1.373, -5.743], [-3.806, 0.01, -5.698], [-0.005, 0.012, -5.695], [-3.81, 4.041, -3.81], [0.0, 4.041, -3.81], [-1.905, 2.694, -3.81], [-5.715, 2.694, -3.81], [-1.905, 1.347, -1.905], [-5.715, 1.347, -1.905], [0.0, 0.0, -1.905], [-3.81, 0.0, -1.905], [0.0, 4.041, 0.0], [-3.81, 4.041, 0.0], [-5.715, 2.694, 0.0], [-1.905, 2.694, 0.0], [-5.715, 1.347, 1.905], [-1.905, 1.347, 1.905], [-3.81, 0.0, 1.905], [0.0, 0.0, 1.905], [-3.81, 4.041, 3.81], [0.0, 4.041, 3.81], [-1.905, 2.694, 3.81], [-5.715, 2.694, 3.81], [-1.903, 1.362, 5.728], [-5.713, 1.368, 5.743], [0.005, 0.008, 5.699], [-3.811, 0.008, 5.698], [-3.812, 4.041, 7.612], [-7.612, 4.039, 7.613], [-1.903, 2.689, 7.685], [-5.713, 2.68, 7.719], [-7.606, 0.356, 9.124], [-3.814, 0.361, 9.119], [-1.899, 1.424, 9.613], [-5.71, 1.432, 9.672], [-4.952, 4.569, 12.759], [-0.497, -0.012, 12.762], [-2.776, 2.234, 12.821], [-3.983, 0.555, 14.518], [-1.475, 3.999, 14.52], [-6.539, 4.965, 14.537], [-1.424, 1.323, 14.576], [-4.041, 3.237, 14.582], [-6.542, 2.273, 14.68], [-0.197, 3.169, 16.802], [-5.272, 1.386, 16.803], [-2.733, 4.973, 16.799], [-2.734, 2.278, 16.856], [-0.2, 0.456, 16.87], [-5.269, 4.097, 16.873], [-4.006, 0.486, 19.108], [-4.007, 3.18, 19.097], [-6.548, 2.276, 19.116], [-1.468, 1.378, 19.096], [-6.548, 4.97, 19.098], [-1.468, 4.07, 19.108], [-5.28, 1.378, 21.372], [-5.283, 4.07, 21.389], [-0.201, 3.171, 21.375], [-2.74, 2.279, 21.377], [-0.196, 0.48, 21.386], [-2.737, 4.974, 21.374]]}, "structure_relaxed_in_r2scan": {"lattice_angstrom": [[0.0, 5.388, 0.0], [-7.62, 0.0, 0.0], [1.148, -1.827, 40.533]], "species": ["W", "W", "W", "W", "W", "W", "W", "W", "W", "W", "W", "W", "S", "S", "S", "S", "S", "S", "Zn", "Zn", "Zn", "Zn", "S", "S", "S", "S", "Zn", "Zn", "S", "S", "Zn", "Zn", "S", "S", "Zn", "Zn", "S", "S", "Zn", "Zn", "S", "S", "Zn", "Zn", "S", "S", "Zn", "Zn", "S", "S", "Zn", "Zn", "S", "S", "Zn", "Zn", "Zn", "Zn", "S", "S", "S", "S", "S", "W", "W", "W", "W", "W", "W", "W", "W", "W", "W", "W", "W", "W", "W", "W", "W", "W", "W", "W", "W", "W", "W", "W", "W"], "cartesian_positions_angstrom": [[-2.611, 3.19, -16.91], [-5.163, 5.003, -16.904], [-7.682, 1.377, -16.888], [-2.63, 0.497, -16.883], [-5.154, 2.308, -16.857], [-7.703, 4.087, -16.841], [-1.292, 2.113, -14.623], [-3.957, 4.143, -14.639], [-3.827, 1.463, -14.668], [-6.437, 3.232, -14.596], [-1.365, 4.865, -14.627], [-6.396, 0.54, -14.46], [-2.728, 3.015, -12.944], [-4.604, 0.2, -12.816], [-7.513, 4.622, -12.85], [-7.305, 1.968, -12.807], [-1.902, 1.419, -9.658], [-5.713, 1.443, -9.623], [-3.811, 0.356, -9.118], [0.005, 0.354, -9.119], [-1.905, 2.683, -7.714], [-5.716, 2.692, -7.682], [-3.808, 4.037, -7.606], [-0.002, 4.038, -7.605], [-5.715, 1.36, -5.726], [-1.905, 1.368, -5.736], [-3.806, 0.011, -5.694], [-0.004, 0.012, -5.693], [-3.81, 4.041, -3.81], [0.0, 4.041, -3.81], [-1.905, 2.694, -3.81], [-5.715, 2.694, -3.81], [-1.905, 1.347, -1.905], [-5.715, 1.347, -1.905], [0.0, 0.0, -1.905], [-3.81, 0.0, -1.905], [0.0, 4.041, 0.0], [-3.81, 4.041, 0.0], [-5.715, 2.694, 0.0], [-1.905, 2.694, 0.0], [-5.715, 1.347, 1.905], [-1.905, 1.347, 1.905], [-3.81, 0.0, 1.905], [0.0, 0.0, 1.905], [-3.81, 4.041, 3.81], [0.0, 4.041, 3.81], [-1.905, 2.694, 3.81], [-5.715, 2.694, 3.81], [-1.905, 1.362, 5.724], [-5.714, 1.367, 5.737], [0.003, 0.012, 5.694], [-3.812, 0.012, 5.693], [-3.815, 4.038, 7.605], [-7.614, 4.036, 7.605], [-1.905, 2.693, 7.682], [-5.715, 2.682, 7.714], [-7.608, 0.349, 9.123], [-3.816, 0.356, 9.117], [-1.9, 1.426, 9.608], [-5.713, 1.435, 9.67], [-4.955, 4.573, 12.776], [-0.516, -0.014, 12.774], [-2.75, 2.282, 12.848], [-4.012, 0.568, 14.54], [-1.465, 3.995, 14.541], [-6.55, 4.972, 14.539], [-1.435, 1.32, 14.582], [-4.047, 3.244, 14.59], [-6.549, 2.275, 14.678], [-0.198, 3.165, 16.807], [-5.273, 1.385, 16.809], [-2.736, 4.971, 16.796], [-2.736, 2.276, 16.867], [-0.198, 0.462, 16.873], [-5.275, 4.092, 16.875], [-4.008, 0.484, 19.122], [-4.006, 3.176, 19.097], [-6.546, 2.276, 19.127], [-1.463, 1.376, 19.094], [-6.545, 4.967, 19.088], [-1.468, 4.069, 19.12], [-5.27, 1.368, 21.363], [-5.275, 4.064, 21.4], [-0.193, 3.165, 21.361], [-2.737, 2.273, 21.388], [-0.187, 0.477, 21.39], [-2.728, 4.967, 21.371]]}}, {"contact_face": "(110)", "contact_strains_percent": [2.5, 2.5], "area_angstrom2": 82.1, "formula": "S58W66Zn52", "electron_barrier_eV": 1.28, "hole_barrier_eV": 2.08, "interface_energy_J_per_m2": 1.98, "rough_electron_barriers_at_the_semiconductors_upper_and_lower_faces_from_the_field_in_its_middle_eV": [1.35, 1.2], "k_mesh": [6, 2, 1], "largest_force_eV_per_angstrom": 0.084, "relaxation_settled": true, "thickest_mixed_layer_angstrom": 0.0, "contact_atoms": 66, "contact_atoms_over_3.6_angstrom_from_the_semiconductors": 44, "structure_from_the_learned_potential": {"lattice_angstrom": [[0.0, 5.388, 0.0], [-15.24, 0.0, 0.0], [-4.53, -1.71, 40.241]], "species": ["W", "W", "W", "W", "W", "W", "W", "W", "W", "W", "W", "W", "W", "W", "W", "W", "W", "W", "W", "W", "W", "W", "S", "S", "S", "S", "S", "Zn", "Zn", "S", "Zn", "Zn", "S", "Zn", "S", "S", "Zn", "S", "S", "S", "Zn", "S", "Zn", "Zn", "Zn", "Zn", "Zn", "Zn", "Zn", "S", "S", "S", "S", "S", "S", "S", "S", "Zn", "Zn", "Zn", "Zn", "S", "S", "S", "S", "Zn", "Zn", "Zn", "Zn", "S", "S", "S", "S", "Zn", "Zn", "Zn", "Zn", "S", "S", "S", "S", "Zn", "Zn", "Zn", "Zn", "S", "S", "S", "S", "Zn", "Zn", "Zn", "Zn", "S", "S", "S", "S", "Zn", "Zn", "Zn", "Zn", "S", "S", "S", "S", "Zn", "Zn", "Zn", "Zn", "S", "S", "S", "Zn", "S", "Zn", "Zn", "Zn", "Zn", "Zn", "S", "S", "Zn", "Zn", "S", "S", "Zn", "Zn", "S", "S", "S", "S", "S", "W", "W", "W", "W", "W", "W", "W", "W", "W", "W", "W", "W", "W", "W", "W", "W", "W", "W", "W", "W", "W", "W", "W", "W", "W", "W", "W", "W", "W", "W", "W", "W", "W", "W", "W", "W", "W", "W", "W", "W", "W", "W", "W", "W"], "cartesian_positions_angstrom": [[-1.152, 3.797, -17.889], [-2.561, 0.823, -17.878], [-10.865, 4.7, -17.846], [-3.951, 3.238, -17.869], [-8.065, 5.213, -17.821], [-9.438, 2.256, -17.821], [-14.995, 1.322, -17.824], [-12.237, 1.784, -17.805], [-13.623, 4.252, -17.804], [-5.337, 0.315, -17.804], [-6.691, 2.752, -17.776], [-1.824, 2.398, -15.759], [-3.275, 4.676, -15.741], [-0.61, 5.334, -15.723], [-10.108, 0.709, -15.668], [-8.844, 3.74, -15.661], [-4.497, 1.746, -15.664], [-11.501, 3.136, -15.638], [-14.354, 2.885, -15.629], [-6.022, 4.172, -15.623], [-12.863, 0.322, -15.582], [-7.374, 1.303, -15.489], [-2.525, 0.863, -14.05], [-14.419, 4.701, -14.012], [-9.198, 2.069, -13.868], [-12.882, 2.084, -13.87], [-5.862, 2.408, -13.848], [-11.202, 4.855, -13.568], [-7.524, 4.91, -13.504], [-3.79, 4.13, -11.535], [-13.391, 2.774, -11.442], [-9.475, 2.772, -11.43], [-11.396, 4.077, -11.448], [-5.635, 2.848, -11.405], [-7.617, 4.133, -11.377], [-0.066, 3.986, -11.34], [-1.991, 2.942, -10.951], [-5.704, 1.385, -9.6], [-13.322, 1.34, -9.602], [-9.522, 1.391, -9.583], [-3.843, 5.332, -9.579], [-1.923, 1.268, -9.439], [-11.419, 5.428, -9.517], [-15.22, 5.337, -9.51], [-7.606, 5.473, -9.468], [-13.342, 2.679, -7.655], [-5.699, 2.693, -7.642], [-9.524, 2.723, -7.626], [-1.908, 2.68, -7.571], [-11.434, 4.052, -7.648], [-7.611, 4.058, -7.632], [-3.814, 4.042, -7.622], [-15.234, 4.028, -7.578], [-13.325, 1.353, -5.734], [-9.526, 1.354, -5.74], [-5.717, 1.353, -5.734], [-1.907, 1.33, -5.688], [-11.431, -0.001, -5.71], [-7.617, 0.006, -5.7], [-3.816, -0.004, -5.708], [0.01, 0.003, -5.694], [-11.43, 4.041, -3.81], [-7.62, 4.041, -3.81], [-3.81, 4.041, -3.81], [0.0, 4.041, -3.81], [-9.525, 2.694, -3.81], [-5.715, 2.694, -3.81], [-1.905, 2.694, -3.81], [-13.335, 2.694, -3.81], [-9.525, 1.347, -1.905], [-5.715, 1.347, -1.905], [-1.905, 1.347, -1.905], [-13.335, 1.347, -1.905], [-7.62, 0.0, -1.905], [-3.81, 0.0, -1.905], [0.0, 0.0, -1.905], [-11.43, 0.0, -1.905], [-7.62, 4.041, 0.0], [-3.81, 4.041, 0.0], [0.0, 4.041, 0.0], [-11.43, 4.041, 0.0], [-5.715, 2.694, 0.0], [-1.905, 2.694, 0.0], [-13.335, 2.694, 0.0], [-9.525, 2.694, 0.0], [-5.715, 1.347, 1.905], [-1.905, 1.347, 1.905], [-13.335, 1.347, 1.905], [-9.525, 1.347, 1.905], [-3.81, 0.0, 1.905], [0.0, 0.0, 1.905], [-11.43, 0.0, 1.905], [-7.62, 0.0, 1.905], [-3.81, 4.041, 3.81], [0.0, 4.041, 3.81], [-11.43, 4.041, 3.81], [-7.62, 4.041, 3.81], [-1.905, 2.694, 3.81], [-13.335, 2.694, 3.81], [-9.525, 2.694, 3.81], [-5.715, 2.694, 3.81], [-1.913, 1.32, 5.699], [-13.341, 1.352, 5.704], [-9.514, 1.347, 5.711], [-5.716, 1.348, 5.727], [0.004, -0.002, 5.705], [-11.438, 0.023, 5.696], [-7.596, -0.022, 5.745], [-3.832, -0.028, 5.742], [-15.222, 4.019, 7.608], [-3.811, 3.975, 7.652], [-11.479, 4.088, 7.625], [-9.549, 2.816, 7.513], [-7.599, 4.042, 7.703], [-1.892, 2.704, 7.56], [-13.335, 2.648, 7.632], [-5.702, 2.578, 7.721], [-15.093, 5.445, 9.395], [-11.568, 0.171, 9.398], [-9.632, 1.458, 9.384], [-1.851, 1.256, 9.395], [-7.639, 0.184, 9.479], [-3.792, 5.324, 9.533], [-5.637, 1.25, 9.595], [-13.374, 1.511, 9.613], [-9.958, 2.294, 11.464], [-1.47, 1.909, 11.5], [-3.127, 4.297, 11.82], [-15.124, 4.61, 11.856], [-11.619, 4.866, 11.876], [-8.384, 5.217, 11.905], [-6.884, 2.681, 12.014], [-1.559, 5.419, 13.511], [-9.903, 4.104, 13.514], [-8.513, 1.604, 13.577], [-14.027, 0.588, 13.578], [-12.636, 3.47, 13.603], [-2.909, 2.531, 13.636], [-0.084, 2.934, 13.644], [-7.012, 4.461, 13.672], [-11.324, 1.16, 13.66], [-4.364, 5.002, 13.739], [-5.572, 1.964, 13.79], [-2.208, 3.986, 15.775], [-14.699, 4.493, 15.765], [-11.931, 4.977, 15.765], [-9.162, 5.481, 15.767], [-7.773, 3.033, 15.804], [-0.84, 1.523, 15.804], [-10.536, 2.557, 15.799], [-3.566, 1.042, 15.847], [-4.977, 3.506, 15.86], [-13.318, 2.037, 15.833], [-6.403, 0.584, 15.856], [-4.286, 4.98, 18.021], [-2.9, 2.529, 18.024], [-1.512, 5.458, 18.005], [-7.087, 4.486, 18.007], [-5.687, 2.038, 18.022], [-9.862, 4.001, 17.983], [-8.478, 1.546, 18.003], [-12.624, 3.504, 17.995], [-11.232, 1.055, 17.996], [-0.144, 3.014, 18.002], [-13.992, 0.563, 17.995], [-4.986, 3.526, 20.212], [-3.591, 1.069, 20.218], [-2.212, 4.006, 20.214], [-7.787, 3.021, 20.186], [-6.381, 0.576, 20.192], [-10.55, 2.519, 20.21], [-9.173, 5.462, 20.206], [-13.298, 2.025, 20.222], [-11.926, 4.962, 20.223], [-0.826, 1.542, 20.225], [-14.69, 4.475, 20.217]]}, "structure_relaxed_in_r2scan": {"lattice_angstrom": [[0.0, 5.388, 0.0], [-15.24, 0.0, 0.0], [-4.501, -1.723, 40.192]], "species": ["W", "W", "W", "W", "W", "W", "W", "W", "W", "W", "W", "W", "W", "W", "W", "W", "W", "W", "W", "W", "W", "W", "S", "S", "S", "S", "S", "Zn", "Zn", "S", "Zn", "Zn", "S", "Zn", "S", "S", "Zn", "S", "S", "S", "Zn", "S", "Zn", "Zn", "Zn", "Zn", "Zn", "Zn", "Zn", "S", "S", "S", "S", "S", "S", "S", "S", "Zn", "Zn", "Zn", "Zn", "S", "S", "S", "S", "Zn", "Zn", "Zn", "Zn", "S", "S", "S", "S", "Zn", "Zn", "Zn", "Zn", "S", "S", "S", "S", "Zn", "Zn", "Zn", "Zn", "S", "S", "S", "S", "Zn", "Zn", "Zn", "Zn", "S", "S", "S", "S", "Zn", "Zn", "Zn", "Zn", "S", "S", "S", "S", "Zn", "Zn", "Zn", "Zn", "S", "S", "S", "Zn", "S", "Zn", "Zn", "Zn", "Zn", "Zn", "S", "S", "Zn", "Zn", "S", "S", "Zn", "Zn", "S", "S", "S", "S", "S", "W", "W", "W", "W", "W", "W", "W", "W", "W", "W", "W", "W", "W", "W", "W", "W", "W", "W", "W", "W", "W", "W", "W", "W", "W", "W", "W", "W", "W", "W", "W", "W", "W", "W", "W", "W", "W", "W", "W", "W", "W", "W", "W", "W"], "cartesian_positions_angstrom": [[-1.17, 3.789, -17.862], [-2.573, 0.836, -17.848], [-10.874, 4.709, -17.821], [-3.961, 3.258, -17.85], [-8.091, 5.219, -17.785], [-9.463, 2.259, -17.804], [-15.003, 1.312, -17.817], [-12.256, 1.783, -17.811], [-13.635, 4.248, -17.795], [-5.351, 0.336, -17.781], [-6.714, 2.775, -17.751], [-1.836, 2.385, -15.738], [-3.279, 4.683, -15.716], [-0.592, 5.335, -15.717], [-10.126, 0.742, -15.645], [-8.914, 3.676, -15.619], [-4.51, 1.783, -15.654], [-11.554, 3.163, -15.678], [-14.393, 2.886, -15.617], [-5.995, 4.19, -15.605], [-12.888, 0.379, -15.592], [-7.337, 1.261, -15.476], [-2.545, 0.858, -14.051], [-14.401, 4.698, -14.022], [-9.113, 1.974, -13.793], [-12.875, 2.113, -13.873], [-5.862, 2.447, -13.838], [-11.06, 4.768, -13.634], [-7.644, 4.897, -13.525], [-3.772, 4.13, -11.528], [-13.366, 2.788, -11.456], [-9.451, 2.735, -11.425], [-11.362, 4.063, -11.479], [-5.63, 2.863, -11.396], [-7.613, 4.134, -11.381], [-0.057, 3.976, -11.319], [-1.983, 2.932, -10.941], [-5.7, 1.384, -9.595], [-13.308, 1.34, -9.607], [-9.517, 1.375, -9.564], [-3.841, 5.332, -9.577], [-1.918, 1.26, -9.426], [-11.411, 5.408, -9.552], [-15.204, 5.349, -9.514], [-7.602, 5.466, -9.477], [-13.334, 2.676, -7.668], [-5.699, 2.692, -7.643], [-9.524, 2.722, -7.632], [-1.901, 2.686, -7.572], [-11.431, 4.052, -7.655], [-7.609, 4.055, -7.63], [-3.811, 4.038, -7.616], [-15.226, 4.027, -7.578], [-13.322, 1.355, -5.734], [-9.524, 1.356, -5.737], [-5.718, 1.352, -5.73], [-1.903, 1.332, -5.688], [-11.43, -0.004, -5.724], [-7.618, 0.004, -5.71], [-3.815, -0.003, -5.716], [0.016, 0.002, -5.703], [-11.43, 4.041, -3.81], [-7.62, 4.041, -3.81], [-3.81, 4.041, -3.81], [0.0, 4.041, -3.81], [-9.525, 2.694, -3.81], [-5.715, 2.694, -3.81], [-1.905, 2.694, -3.81], [-13.335, 2.694, -3.81], [-9.525, 1.347, -1.905], [-5.715, 1.347, -1.905], [-1.905, 1.347, -1.905], [-13.335, 1.347, -1.905], [-7.62, 0.0, -1.905], [-3.81, 0.0, -1.905], [0.0, 0.0, -1.905], [-11.43, 0.0, -1.905], [-7.62, 4.041, 0.0], [-3.81, 4.041, 0.0], [0.0, 4.041, 0.0], [-11.43, 4.041, 0.0], [-5.715, 2.694, 0.0], [-1.905, 2.694, 0.0], [-13.335, 2.694, 0.0], [-9.525, 2.694, 0.0], [-5.715, 1.347, 1.905], [-1.905, 1.347, 1.905], [-13.335, 1.347, 1.905], [-9.525, 1.347, 1.905], [-3.81, 0.0, 1.905], [0.0, 0.0, 1.905], [-11.43, 0.0, 1.905], [-7.62, 0.0, 1.905], [-3.81, 4.041, 3.81], [0.0, 4.041, 3.81], [-11.43, 4.041, 3.81], [-7.62, 4.041, 3.81], [-1.905, 2.694, 3.81], [-13.335, 2.694, 3.81], [-9.525, 2.694, 3.81], [-5.715, 2.694, 3.81], [-1.912, 1.328, 5.703], [-13.344, 1.353, 5.702], [-9.515, 1.352, 5.713], [-5.718, 1.352, 5.722], [0.0, -0.001, 5.712], [-11.438, 0.028, 5.693], [-7.598, -0.019, 5.753], [-3.833, -0.021, 5.75], [-15.222, 4.028, 7.617], [-3.81, 3.988, 7.655], [-11.484, 4.079, 7.606], [-9.552, 2.81, 7.533], [-7.612, 4.05, 7.708], [-1.896, 2.713, 7.572], [-13.342, 2.644, 7.639], [-5.709, 2.598, 7.719], [-15.103, 5.476, 9.398], [-11.574, 0.176, 9.357], [-9.649, 1.471, 9.418], [-1.853, 1.29, 9.422], [-7.649, 0.195, 9.497], [-3.788, 5.345, 9.552], [-5.646, 1.257, 9.572], [-13.366, 1.52, 9.624], [-10.094, 2.313, 11.496], [-1.454, 1.967, 11.521], [-3.114, 4.29, 11.806], [-15.129, 4.67, 11.838], [-11.568, 4.801, 11.84], [-8.365, 5.203, 11.899], [-6.873, 2.675, 12.004], [-1.573, 5.449, 13.509], [-9.861, 4.07, 13.525], [-8.492, 1.585, 13.557], [-14.027, 0.615, 13.562], [-12.62, 3.438, 13.574], [-2.918, 2.526, 13.637], [-0.05, 2.963, 13.633], [-6.981, 4.452, 13.652], [-11.339, 1.106, 13.641], [-4.35, 4.988, 13.71], [-5.567, 1.95, 13.758], [-2.185, 3.975, 15.765], [-14.676, 4.486, 15.754], [-11.929, 4.973, 15.753], [-9.159, 5.484, 15.746], [-7.781, 3.037, 15.777], [-0.812, 1.517, 15.786], [-10.544, 2.556, 15.767], [-3.55, 1.028, 15.818], [-4.971, 3.507, 15.823], [-13.301, 2.033, 15.822], [-6.401, 0.588, 15.822], [-4.281, 4.974, 17.989], [-2.89, 2.525, 18.001], [-1.498, 5.447, 17.98], [-7.077, 4.482, 17.986], [-5.676, 2.029, 17.988], [-9.852, 4.005, 17.97], [-8.464, 1.546, 17.98], [-12.609, 3.507, 17.983], [-11.215, 1.056, 17.98], [-0.128, 3.01, 17.984], [-13.974, 0.559, 17.982], [-4.978, 3.525, 20.182], [-3.58, 1.06, 20.178], [-2.2, 3.99, 20.181], [-7.772, 3.023, 20.156], [-6.364, 0.573, 20.161], [-10.538, 2.519, 20.182], [-9.159, 5.462, 20.184], [-13.282, 2.029, 20.2], [-11.911, 4.966, 20.206], [-0.811, 1.531, 20.188], [-14.673, 4.474, 20.198]]}}], "notes_on_the_results": {"notes": ["in cells 1 and 2 the two interfaces together are rich in the semiconductor's anions, as the search could choose among a face's endings and add atoms; a real contact with fewer to draw on could have another barrier", "the search could add or remove atoms at the chemical potentials given, as if from a reservoir, and the interface energy includes what that gained; had the two crystals been their only source, with pure elements left over, the same cells would give 2.80 J/m², or less if those elements reacted in turn", "the calculated gap is 0.2 to 0.4 eV narrower than the measured one"]}, "run_times": ["structure search with the learned potential PET-MAD, 4 runs (87 to 176 atoms): 352 to 712 s each on 16 vCPUs (AMD EPYC, Intel Xeon).", "r²SCAN relaxation in our DFT code, 2 runs (87 to 176 atoms): 151 to 518 s each on 16 vCPUs (AMD EPYC).", "r²SCAN single point in our DFT code (87 atoms): 525 s on 16 vCPUs (Intel Xeon).", "r²SCAN single point in our DFT code (176 atoms): 130 s on 60 vCPUs (Intel Xeon)."]}